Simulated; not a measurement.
{"formula": "Fe4Ni5", "space_group": "I4/mmm", "property": "orbital make-up of the electronic states", "method": {"name": "r²SCAN, with Löwdin's projections of the states", "program": "our DFT code", "known_error": "In our tests on 61 crystals, our DFT code and VASP agreed within 0.05 eV on a centre and 1 point on a share nine times in ten, but another choice of orbitals often changes a share by 10 to 60% of itself, and typically moves a centre by 0.1 eV, or by 0.3 for an early metal's d and 0.7 for a metal's p."}, "notes": ["Our DFT code projects the states on free atoms' orbitals, made orthogonal by Löwdin's method, and our own script averages over energy, so counts and shares are approximate.", "A shell's centre is the mean energy of the middle 80% of its filled states, over all its element's atoms, and its marks are the means around their 10% and 90% points. Its count includes its share of the bonds, so a formally empty shell has one too.", "Energies are from the Fermi level, and states are counted down to −12 eV. A shell may have gaps between its marks, so its centre is a mean and needn't be a level. Weight in a distant band can pull a mark far out, and the centre too.", "Densities of states are of both spins, and are converged to about 5%, except beside narrow peaks and in dips. Those at the Fermi level are averaged over about 0.1 eV, so beside a steep edge they take in its tail.", "The rest of the states lies in shells that aren't named, such as most elements' outer s, or in no orbital, as between the atoms. Most metals' empty p shells aren't projected on, so their neighbours' counts and shares take in part of that weight.", "The remaining notes are on the crystal's structure and ground state.", "r²SCAN puts the magnetic metals Cr, Fe and Co too low in energy beside many of their compounds, so one that has been made can seem unstable, most of all where that element is among its competing phases.", "r²SCAN can give a metal moments that are too large, or that the real one lacks, and can choose the wrong order."], "structure": {"cell": {"a": 7.621, "c": 3.467}, "sites": [["Fe", "8i", 0.3248, 0, 0], ["Ni", "2a", 0, 0, 0], ["Ni", "8h", 0.3353, 0.3353, 0]], "relaxed_in": "r²SCAN", "starting_structure": "a calculated one from the Alexandria database"}, "values": {"filled_shells": {"Fe 3d": {"electrons_per_atom": 6.7, "centre_eV": -3.29, "lower_mark_eV": -5.3, "upper_mark_eV": -1.2}, "Ni 3d": {"electrons_per_atom": 8.8, "centre_eV": -2.53, "lower_mark_eV": -4.5, "upper_mark_eV": -1.2}}, "states_at_the_fermi_level_per_eV_per_atom": 0.98, "mean_states_per_eV_per_atom_in_ranges_from_the_fermi_level": {"−1.5 to 0 eV": 0.98, "−0.3 to 0 eV": 0.67, "0 to 0.3 eV": 0.92, "0 to 1.5 eV": 0.91}, "shares_at_the_fermi_level_percent": {"Fe 3d": 48, "Ni 3d": 41, "the rest": 11}, "states_at_the_fermi_level_per_eV_per_atom_of_its_element": {"Fe 3d": 1.07, "Ni 3d": 0.72}}, "ground_state": {"method": "r²SCAN", "program": "our DFT code", "energy_above_hull_meV_per_atom": 30, "magnetic_order": "ferromagnetic"}, "notes_on_the_results": {"notes": ["Within 1.5 eV of the Fermi level the density of states, per eV and atom and averaged over about 0.1 eV, is highest (3.41) at the lower end of that range. Within 1.5 eV of the Fermi level it is lowest (0.36) at −0.40 eV."]}, "run_times": {"this_property": ["Our DFT code, r²SCAN single point with density of states (9 atoms, 11×11×11 k-mesh, 21×21×21 k-mesh for the density of states, spin-polarised): 57 s on 16 vCPUs (AMD EPYC)."]}}